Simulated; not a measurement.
{"formula": "Sr2YbMoO6", "space_group": "P2_1/c", "property": "core-level binding energy in X-ray photoemission", "of": {"line": "Mo 3d5/2"}, "method": {"name": "r²SCAN+U (U = 2.7 eV on Mo) without the valence electrons' spin–orbit coupling, with a core electron taken out of one atom in a supercell of 80 atoms, and the valence electrons relaxed (ΔSCF)", "program": "dft", "known_error": "We have set no line with a U against a measurement. Without one, r²SCAN's own energies in crystals with a gap were usually too high, by up to 1.3 eV for a 1s line and 3.8 for others."}, "notes": ["Counted from the valence band's top, an energy tells as much of that top as of the atom's charge, and a spectrum that is counted from the Fermi level would lie higher.", "The energies are the calculation's own, with no measured line to set their scale. In the supercell, the DFT code's search for a lower state of the electrons was off. Satellites, vibrations and surfaces are left out.", "The remaining notes are on the crystal's structure and ground state.", "r²SCAN binds trivalent Yb too weakly, by about 0.6 eV for each Yb atom beyond its usual error, and divalent YbCl₂ by 0.4, in our tests against measurement. It also puts Yb's filled 4f levels too high, which narrows the gap of a compound of divalent Yb or closes it.", "Beside the open 4f shell of trivalent Ce, Eu or Yb, the gap in r²SCAN+U usually opens at the 4f levels, and was 4 to 8 times too narrow in our tests on five oxides.", "r²SCAN+U can choose the wrong magnetic order, or give one to a crystal that really has none."], "caution": "Some of these results are doubtful; see the notes after them.", "values": {"binding_energy_from_the_valence_band_top_eV": 230.06, "counted_from": "the valence band's top"}, "structure": {"cell": {"a": 5.761, "b": 5.788, "c": 9.974, "beta": 124.74}, "sites": [["Sr", "4e", 0.2569, 0.0343, 0.752], ["Yb", "2a", 0, 0, 0], ["Mo", "2d", 0.5, 0, 0.5], ["O", "4e", 0.1894, 0.0174, 0.2632], ["O", "4e", 0.2681, 0.694, 0.0354], ["O", "4e", 0.3421, 0.2229, 0.0401]], "relaxed_in": "r²SCAN+U (U = 2.7 eV on Mo)", "starting_structure": "a calculated one from the Open Quantum Materials Database"}, "ground_state": {"method": "r²SCAN+U", "program": "dft", "energy_above_hull_meV_per_atom": 0, "magnetic_order": "ferrimagnetic"}, "notes_on_the_results": {"notes": ["The spins were started in the crystal's ferrimagnetic order. The calculated moment on Mo, if it is real, would split the line into a multiplet. The hole's spin is lined up with it in the cheaper way, and only that one energy is given. Whether the hole leaves its atom in the same spin state isn't checked.", "The hole leaves the supercell charged. The DFT code adds 0.32 eV for its periodic images, with the electrons' permittivity of 6.0 to 7.0 that it gives in PBEsol+U.", "The DFT code warns that with the hole the electrons may not have ended in the intended state or in the lowest, so that energy is less sure.", "The remaining notes are on the crystal's structure and ground state.", "A further run with spin–orbit coupling ended with markedly other moments than the ground state's, which may or may not be the coupling's doing."]}, "run_times": {"this_property": ["r²SCAN+U single point (20 atoms, 36 k-points, spin-polarised): 4.0 min on 4 vCPUs (AMD EPYC).", "PBEsol+U DFPT permittivity and Born charges with their ground state, with its SCF unconverged (20 atoms, 108 k-points, spin-polarised): 2.0 min on 16 vCPUs (AMD EPYC).", "PBEsol+U DFPT permittivity and Born charges with their ground state (20 atoms, 108 k-points, 144-point k-mesh for the field's response in a reduced basis, spin-polarised): 12 min on 16 vCPUs (AMD EPYC).", "pydefect, image-charge correction: 2 s on 4 vCPUs (AMD EPYC).", "r²SCAN+U ΔSCF core-level binding energy from a ground state and a core-hole run (80 atoms, 9 k-points, spin-polarised): 48 min on 16 vCPUs (AMD EPYC).", "r²SCAN single point (20 atoms, 36 k-points, spin-polarised): 13 min on 4 vCPUs (AMD EPYC).", "r²SCAN ΔSCF core-level binding energy from a ground state and a core-hole run, with its SCF unconverged (40 atoms, 45 k-points, spin-polarised): 7.5 min on 16 vCPUs (AMD EPYC).", "Together these used 20 vCPU-hours."]}}